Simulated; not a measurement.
{"formula": "CsAg2TcCl8", "space_group": "P-1", "property": "magnetic ground state among collinear orders", "method": {"name": "r²SCAN+rVV10", "program": "dft", "known_error": "On insulators without a U in our tests, it told rightly whether a magnet has a net moment or is an antiferromagnet in 124 of 135, missed measured ordered moments by 0.4 μB on average, and gave an order to 9 of 22 that really have none. Its competing phases and elements may have used any of our builds. Put on one zero, their energies agreed within 0.13 meV per atom in nine of ten, but about one magnetic run in fifty ended in another state."}, "notes": ["The moments are spins alone, and a site's is that within a sphere whose radius is about 0.4 of its atom's shortest bond. That holds only a third to three quarters of a 4d or 5d ion's spin.", "A label such as Cl1 counts that element's sites, in the structure's order.", "Without a U, the gap in r²SCAN+rVV10 of a compound with moments on an open d shell can be several times too narrow."], "caution": "Some of these results are doubtful; see the notes after them.", "values": {"magnetic_order": "antiferromagnetic", "kind_of_order_is_decided_in_this_method": true, "net_moment_μB_per_formula_unit": 0.0, "site_moments_μB": {"Ag": [0.16, -0.16], "Tc": [2.03, -2.03], "Cl1": [0.04, -0.04], "Cl4": [0.11, -0.11]}, "list_of_orders": [{"order": "the ground state's order (spins opposed in all of the Tc–Tc pairs at 6.35 Å, all at 6.67 Å and all at 7.94 Å)", "energy_meV_per_magnetic_atom": -15.0}, {"order": "spins opposed in all of the Tc–Tc pairs at 6.35 Å, none at 6.67 Å and all at 7.94 Å", "energy_meV_per_magnetic_atom": -13.5}, {"order": "spins opposed in none of the Tc–Tc pairs at 6.35 Å, all at 6.67 Å and none at 7.94 Å", "energy_meV_per_magnetic_atom": -7.7}, {"order": "parallel spins with the moments on Ag reversed", "energy_meV_per_magnetic_atom": -4.8}, {"order": "parallel spins", "energy_meV_per_magnetic_atom": 0}]}, "structure": {"cell": {"a": 6.379, "b": 6.649, "c": 7.855, "alpha": 75.88, "beta": 85.89, "gamma": 90.63}, "sites": [["Cs", "1a", 0, 0, 0], ["Ag", "2i", 0.4408, 0.4886, 0.2111], ["Tc", "1g", 0, 0.5, 0.5], ["Cl", "2i", 0.0951, 0.5209, 0.7807], ["Cl", "2i", 0.2728, 0.7451, 0.373], ["Cl", "2i", 0.2344, 0.229, 0.4994], ["Cl", "2i", 0.4931, 0.2106, 0.0596]], "relaxed_in": "r²SCAN+rVV10", "starting_structure": "a calculated one from the Alexandria database"}, "ground_state": {"method": "r²SCAN+rVV10", "program": "dft", "energy_above_hull_meV_per_atom": 53}, "notes_on_the_results": {"notes": ["By their coarse meshes of k-points, the list's energies can be several meV off.", "Spins are opposed in all of the Tc–Tc pairs at 6.38 Å and in all at 6.65 Å. The spins form alternating (111) layers, 4.3 Å apart. With its spins parallel, the net moment is 2.00 μB per formula unit, which counts the spin outside the spheres too.", "This is the lowest state found from 23 collinear starts. The list's distances and energies, per Tc, are from rougher runs with fewer k-points, on the structure relaxed from parallel spins. With the full k-points, and relaxed only where that promised a gain, this state lies 23 meV per Tc below parallel spins. The list leaves out further states, from −6.2 up."]}}